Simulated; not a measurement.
{"formula": "La2Hf2O7", "space_group": "Fd-3m", "property": "relaxed structure and ground state", "method": {"name": "vdW-DF-cx", "program": "VASP 6.6.1", "in_general": "The crystal is relaxed with density functional theory in VASP, a plane-wave PAW code, using vdW-DF-cx, a nonlocal van der Waals functional, with spin. DFT starts from a learned potential's guess (PET-MAD or PET-OMat) where that lies near the starting structure, and from the starting structure too where the guess goes far. A few collinear magnetic orders are tried wherever a moment survives, and the relaxation keeps the starting symmetry unless such an order lowers it. All this is at 0 K, for perfectly ordered crystals, without zero-point energy, spin–orbit coupling or a Hubbard U. VASP gives the energies, forces and stresses, and our own optimiser moves the atoms and the cell, with the stress corrected for the finite cutoff."}, "values": {"volume_Å3_per_atom": 14.04, "density_g_per_cm3": 8.03, "formation_energy_eV_per_atom": -3.677, "band_gap_eV": 4.26, "least_direct_gap_eV": 4.3, "magnetic_order": "none"}, "structure": {"origin_choice": 2, "cell": {"a": 10.731}, "sites": [["La", "16c", 0, 0, 0], ["Hf", "16d", 0.5, 0.5, 0.5], ["O", "8a", 0.125, 0.125, 0.125], ["O", "48f", 0.4188, 0.125, 0.125]], "relaxed_in": "vdW-DF-cx", "starting_structure": "a calculated one from the Materials Project", "before_relaxation": {"space_group": "Fd-3m", "origin_choice": 2, "cell": {"a": 10.739}, "sites": [["La", "16c", 0, 0, 0], ["Hf", "16d", 0.5, 0.5, 0.5], ["O", "8a", 0.125, 0.125, 0.125], ["O", "48f", 0.4205, 0.125, 0.125]]}}, "notes_on_the_results": {"notes": ["Relaxed La₂Hf₂O₇: space group Fd-3m, 22 atoms in the primitive cell, 14.04 Å³ per atom, 8.03 g/cm³", "Neighbours: La has 8 O (2 at 2.32 and 6 at 2.62 Å, the nearest two 180° apart). Hf has 6 O at 2.09 Å [HfO₆ octahedron, angles 83 to 97°]. O1 has 4 La at 2.32 Å. O2 has 2 Hf at 2.09 Å (131° apart) and 2 La at 2.62 Å. The shortest La–La distance is 3.79 Å, La–Hf 3.79 Å and Hf–Hf 3.79 Å.", "Formation energy: −3.677 eV per atom, from double hcp La (space group P6_3/mmc), hcp Hf (space group P6_3/mmc) and O₂ molecules.", "Magnetism: no moments survive from a start with parallel spins.", "Band gap (vdW-DF-cx): 4.26 eV, indirect, from Γ to a point near k = (0.89, 0, 0). The least direct gap is 4.30 eV, at Γ. Here k is in the reciprocal axes of the conventional cell."]}, "run_times": {"this_calculation": ["The learned potential PET-MAD, first guess at the structure, which DFT may not use (22 atoms): 8 s on 4 vCPUs (AMD EPYC).", "VASP, vdW-DF-cx single point, 2 runs (22 atoms): 95 s (4×4×4 k-mesh) and 3.0 min (16 k-points, spin-polarised, light settings) on 32 vCPUs (AMD EPYC).", "The learned potential PET-OMat, finite-difference Hessian to precondition DFT's relaxation (22 atoms): 8 s on 4 vCPUs (AMD EPYC).", "VASP, vdW-DF-cx relaxation (22 atoms, 16 k-points, 3 steps): 2.7 min on 32 vCPUs (AMD EPYC).", "VASP, vdW-DF-cx single point with band energies (22 atoms, 3×3×3 k-mesh, bands at 31 k-points): 3.0 min on 32 vCPUs (AMD EPYC).", "Together these used 5.5 vCPU-hours."]}}